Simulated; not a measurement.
{"formula": "Co2ZnGa", "space_group": "I4/mmm", "property": "relaxed structure and formation energy", "method": {"name": "r²SCAN", "program": "dft", "known_error": "On magnetic metals in our tests, it missed measured formation enthalpies by 0.08 eV per atom and volumes by 2% on average. Its competing phases and elements may have used any of our builds. Put on one zero, their energies agreed within 0.13 meV per atom in nine of ten, but about one magnetic run in fifty ended in another state."}, "notes": ["A learned potential took the relaxation's first steps, and DFT finished it. No distortion of lower symmetry was looked for, except any that an order of spins or orbitals brings, so the crystal may be unstable against one.", "The hull is built from a list of measured and predicted phases of these elements, in the same method. Most of those were relaxed by a learned potential and then loosely by DFT, which in a few left the potential's cell as it was.", "In our tests the cohesive energies of 22 transition metals missed by 0.4 eV per atom on average, and a compound carries its elements' errors in proportion.", "The states at the Fermi level are averaged over about 0.1 eV.", "The formation energy is relative to ferromagnetic fcc Co (lower in r²SCAN than its usual form), hcp Zn and α-Ga.", "r²SCAN puts the magnetic metals Cr, Fe and Co too low in energy beside many of their compounds, so one that has been made can seem unstable, most of all where that element is among its competing phases. In our tests, the formation energies of CoSb, Co₂P, Zr₂Co, HfCo₂, FeGe, FeSi and Cr₃Si lay about 0.1 to 0.2 eV per atom above measured ones, but those of Pt's alloys with Cr or Fe (CrPt₃, FePt, FePt₃ and Fe₃Pt) lay about as far below.", "r²SCAN can give a metal moments that are too large, or that the real one lacks, and can choose the wrong order."], "caution": "Some of these results are doubtful; see the notes after them.", "values": {"formation_energy_eV_per_atom": -0.074, "energy_above_hull_meV_per_atom": 49, "cohesive_energy_eV_per_atom": 3.51, "band_gap_eV": 0.0, "states_at_fermi_level_per_eV_per_atom": 0.54, "unenhanced_sommerfeld_coefficient_mJ_per_K2_per_mol_of_atoms": 1.28, "density_g_per_cm3": 8.94, "volume_Å3_per_atom": 11.74, "magnetic_order": "antiferromagnetic", "kind_of_order_is_decided_in_this_method": true, "net_moment_μB_per_formula_unit": 0.0, "dimensions_of_bonding": 3, "is_polar": false, "nearest_neighbours_Å": {"Co–Ga": 2.48, "Co–Zn": 2.48}, "neighbours": {"Co": "4 Zn at 2.48 Å, 4 Ga at 2.48 Å and 4 Co at 2.81 Å", "Zn": "8 Co at 2.48 Å and 4 Ga at 2.81 Å", "Ga": "8 Co at 2.48 Å and 4 Zn at 2.81 Å"}, "shortest_distances_of_other_pairs_Å": {"Zn–Zn": 3.97, "Ga–Ga": 3.97}, "lowest_mixture_of_other_formulas": [{"formula": "CoGa", "space_group": "Pm-3m", "share_of_atoms": 0.5, "formation_energy_eV_per_atom": -0.189, "structure_is_from": "the Materials Project"}, {"formula": "Co2Zn3", "space_group": "P4_132", "share_of_atoms": 0.417, "formation_energy_eV_per_atom": -0.069, "structure_is_from": "our own calculations"}, {"formula": "Co", "share_of_atoms": 0.083}], "energy_above_that_mixture_meV_per_atom": 49}, "structure": {"cell": {"a": 3.971, "c": 5.958}, "sites": [["Co", "4d", 0, 0.5, 0.25], ["Zn", "2a", 0, 0, 0], ["Ga", "2b", 0, 0, 0.5]], "relaxed_in": "r²SCAN", "before_relaxation": {"source": "a calculated one from the Open Quantum Materials Database", "space_group": "Fm-3m", "cell": {"a": 5.748}, "sites": [["Co", "8c", 0.25, 0.25, 0.25], ["Zn", "4a", 0, 0, 0], ["Ga", "4b", 0.5, 0.5, 0.5]]}}, "notes_on_the_results": {"notes": ["The crystal's relaxation began in space group Fm-3m with 4 atoms in the primitive cell, and didn't keep that symmetry.", "No other structure of this formula was found to lie lower.", "Against the structure on which the magnetic orders were first compared, the lowest one's relaxation strains the crystal by up to 4.9%."]}, "run_times": {"relaxation_and_ground_state": ["The learned potential PET-OMat, first guess at the structure, which DFT may not use (4 atoms): 9 s on 4 vCPUs (Intel Xeon).", "r²SCAN single point, 10 runs: from 6 s (4 atoms, 1,024 k-points, light settings) to 18 s (8 atoms, 512 k-points, spin-polarised, light settings) on 4 vCPUs (AMD EPYC), summing to 1.8 min.", "r²SCAN single point, 3 runs (spin-polarised): from 11 s (16 atoms, 256 k-points, light settings) to 15 s (8 atoms, 2,916 k-points) on 16 vCPUs (AMD EPYC), summing to 41 s.", "r²SCAN relaxation, 5 runs (4 atoms): from 12 s (9×9×9 k-mesh, spin-polarised, 5 steps) to 16 s (17×17×17 k-mesh, 4 steps) on 4 vCPUs (AMD EPYC), summing to 64 s.", "r²SCAN relaxation, 2 runs (8 atoms, spin-polarised): 10 s (392 k-points, 6 steps) and 11 s (500 k-points, 5 steps) on 16 vCPUs (AMD EPYC).", "r²SCAN single point with band energies (8 atoms, 2,916 k-points, bands at 233 k-points, spin-polarised): 18 s on 16 vCPUs (AMD EPYC).", "Together these used 33 vCPU-minutes."]}}